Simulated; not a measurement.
{"material": "amorphous P₀.₆Sc₀.₄O₂.₁ on GaN", "family": "amorphous insulators on GaN and silicon carbide", "design": {"channel": "GaN", "host": "P", "guest": "Sc", "share": 0.4, "nitrogen": 0}, "what": "one periodic stack of amorphous P₀.₆Sc₀.₄O₂.₁ and GaN(0001), with two interfaces", "formula": "Ga120Sc15H18N120O89P23", "method": "Quenched from the melt with the learned potential PET-MAD, and partly relaxed in r²SCAN with the channel's inner planes held. The barriers use this stack's line-up, HSE06 edges for the channel, and dielectric-dependent PBE0 edges for the vibrating glass. The channel is two mirrored halves, whose backs are capped with hydrogen and face each other across a gap.", "check_against_measurements": {"summary": "Barriers for holes were compared with 18 photoemission values from three groups, mostly of simple oxides on GaN. A change of insulator within one group's values was 0.63 eV off, against 1.03 eV for predicting no change, but among the metal oxides alone it was hardly better than predicting no change. Barriers for electrons failed the same check (1.6 eV off, no better than no change), and oxynitrides, the interface's own dipole and the other properties are unchecked.", "properties": {"barrier for holes": {"bar": "missed, with an error in a change of 0.63 eV, where 0.5 was allowed and predicting no change gives 1.03", "least_change_taken_as_resolved": "0.65 eV"}}, "failed": {"barrier for electrons": "an error in a change of 1.63 eV, against a bar of 0.50 and 1.60 for predicting no change"}}, "known_limit": "Against 12 measured cases on GaN and SiC, ten of this method's conduction edges were within about 0.8 eV, as often high as low. MgO's was about 3 eV too low, and that of an oxide of Al and Ti 1.5 eV too high. So a change in the barrier for electrons between insulators was no better than predicting none.", "caveats": ["By our own rule, a cell is partly crystallised if its cations' strongest Bragg peak is over half a perfect crystal's. Glassy ones have 0.15 to 0.4 of it, and some lie between.", "The hybrid's gaps of these glasses can miss those of real films by about 2 eV either way. Silica's is 9.9 eV against a measured 8.9 (Afanas'ev and Stesmans, 2000), and MgO's barriers on GaN are 2.3 eV for holes and 0.1 for electrons, against a measured 1.2 and 2.8 (Supardan and colleagues, 2019)."], "quench_ps": 14.1, "partly_crystallised": false, "strongest_bragg_peak_of_the_cations": 0.26, "barriers_ev": {"electrons": 4.021, "holes": 1.459}, "r2scan_gap_at_one_k_point_ev": 2.107, "largest_force_left_ev_angstrom": 0.039, "structure_from_learned_potential": {"lattice_angstrom": [[9.567, 5.524, 0.0], [-9.567, 5.524, 0.0], [0.0, 0.0, 48.112]], "sites_fractional": [["Ga", 0.0014, 0.5031, 0.5785], ["Ga", 0.1643, 0.8351, 0.5831], ["Ga", 0.998, 0.9933, 0.5838], ["Ga", 0.1636, 0.3331, 0.5838], ["Ga", 0.332, 0.6684, 0.5837], ["Ga", 0.3442, 0.1778, 0.5859], ["Ga", 0.4971, 0.5022, 0.5818], ["Ga", 0.667, 0.8346, 0.5832], ["Ga", 0.5002, 0.9991, 0.5831], ["Ga", 0.6693, 0.3325, 0.5796], ["Ga", 0.8299, 0.6622, 0.5806], ["Ga", 0.837, 0.1686, 0.5826], ["N", 0.1696, 0.6725, 0.5693], ["N", 0.3343, 0.0058, 0.5716], ["N", 0.1695, 0.1656, 0.5726], ["N", 0.3278, 0.5002, 0.5699], ["N", 0.4983, 0.8327, 0.57], ["N", 0.5033, 0.3376, 0.5692], ["N", 0.6645, 0.6669, 0.5696], ["N", 0.8371, 0.0016, 0.5699], ["N", 0.6676, 0.1627, 0.5695], ["N", 0.833, 0.4996, 0.5665], ["N", 0.9972, 0.83, 0.5689], ["N", 0.0008, 0.3341, 0.5689], ["Ga", 0.1681, 0.6684, 0.5288], ["Ga", 0.3336, 0.0014, 0.53], ["Ga", 0.1673, 0.1662, 0.5303], ["Ga", 0.3319, 0.5002, 0.5293], ["Ga", 0.4997, 0.8331, 0.5294], ["Ga", 0.4998, 0.3336, 0.5288], ["Ga", 0.6663, 0.6669, 0.529], ["Ga", 0.8341, 1.0, 0.5294], ["Ga", 0.667, 0.1654, 0.5289], ["Ga", 0.8331, 0.5002, 0.5273], ["Ga", 0.9998, 0.833, 0.5288], ["Ga", 0.0001, 0.3326, 0.5286], ["N", 0.0, 0.5, 0.5159], ["N", 0.1667, 0.8333, 0.5159], ["N", 0.0, 0.0, 0.5159], ["N", 0.1667, 0.3333, 0.5159], ["N", 0.3333, 0.6667, 0.5159], ["N", 0.3333, 0.1667, 0.5159], ["N", 0.5, 0.5, 0.5159], ["N", 0.6667, 0.8333, 0.5159], ["N", 0.5, 0.0, 0.5159], ["N", 0.6667, 0.3333, 0.5159], ["N", 0.8333, 0.6667, 0.5159], ["N", 0.8333, 0.1667, 0.5159], ["Ga", 0.0, 0.5, 0.4752], ["Ga", 0.1667, 0.8333, 0.4752], ["Ga", 0.0, 0.0, 0.4752], ["Ga", 0.1667, 0.3333, 0.4752], ["Ga", 0.3333, 0.6667, 0.4752], ["Ga", 0.3333, 0.1667, 0.4752], ["Ga", 0.5, 0.5, 0.4752], ["Ga", 0.6667, 0.8333, 0.4752], ["Ga", 0.5, 0.0, 0.4752], ["Ga", 0.6667, 0.3333, 0.4752], ["Ga", 0.8333, 0.6667, 0.4752], ["Ga", 0.8333, 0.1667, 0.4752], ["N", 0.1667, 0.6667, 0.4619], ["N", 0.3333, 1.0, 0.4619], ["N", 0.1667, 0.1667, 0.4619], ["N", 0.3333, 0.5, 0.4619], ["N", 0.5, 0.8333, 0.4619], ["N", 0.5, 0.3333, 0.4619], ["N", 0.6667, 0.6667, 0.4619], ["N", 0.8333, 1.0, 0.4619], ["N", 0.6667, 0.1667, 0.4619], ["N", 0.8333, 0.5, 0.4619], ["N", 0.0, 0.8333, 0.4619], ["N", 1.0, 0.3333, 0.4619], ["Ga", 0.1667, 0.6667, 0.4212], ["Ga", 0.3333, 1.0, 0.4212], ["Ga", 0.1667, 0.1667, 0.4212], ["Ga", 0.3333, 0.5, 0.4212], ["Ga", 0.5, 0.8333, 0.4212], ["Ga", 0.5, 0.3333, 0.4212], ["Ga", 0.6667, 0.6667, 0.4212], ["Ga", 0.8333, 1.0, 0.4212], ["Ga", 0.6667, 0.1667, 0.4212], ["Ga", 0.8333, 0.5, 0.4212], ["Ga", 0.0, 0.8333, 0.4212], ["Ga", 1.0, 0.3333, 0.4212], ["N", 0.0, 0.5, 0.4079], ["N", 0.1667, 0.8333, 0.4079], ["N", 0.0, 0.0, 0.4079], ["N", 0.1667, 0.3333, 0.4079], ["N", 0.3333, 0.6667, 0.4079], ["N", 0.3333, 0.1667, 0.4079], ["N", 0.5, 0.5, 0.4079], ["N", 0.6667, 0.8333, 0.4079], ["N", 0.5, 0.0, 0.4079], ["N", 0.6667, 0.3333, 0.4079], ["N", 0.8333, 0.6667, 0.4079], ["N", 0.8333, 0.1667, 0.4079], ["Ga", 0.0, 0.5, 0.3672], ["Ga", 0.1667, 0.8333, 0.3672], ["Ga", 0.0, 0.0, 0.3672], ["Ga", 0.1667, 0.3333, 0.3672], ["Ga", 0.3333, 0.6667, 0.3672], ["Ga", 0.3333, 0.1667, 0.3672], ["Ga", 0.5, 0.5, 0.3672], ["Ga", 0.6667, 0.8333, 0.3672], ["Ga", 0.5, 0.0, 0.3672], ["Ga", 0.6667, 0.3333, 0.3672], ["Ga", 0.8333, 0.6667, 0.3672], ["Ga", 0.8333, 0.1667, 0.3672], ["N", 0.1667, 0.6667, 0.3539], ["N", 0.3333, 1.0, 0.3539], ["N", 0.1667, 0.1667, 0.3539], ["N", 0.3333, 0.5, 0.3539], ["N", 0.5, 0.8333, 0.3539], ["N", 0.5, 0.3333, 0.3539], ["N", 0.6667, 0.6667, 0.3539], ["N", 0.8333, 1.0, 0.3539], ["N", 0.6667, 0.1667, 0.3539], ["N", 0.8333, 0.5, 0.3539], ["N", 0.0, 0.8333, 0.3539], ["N", 1.0, 0.3333, 0.3539], ["H", 0.3333, 1.0, 0.3327], ["H", 0.1667, 0.1667, 0.3327], ["H", 0.3333, 0.5, 0.3327], ["H", 0.5, 0.8333, 0.3327], ["H", 0.6667, 0.6667, 0.3327], ["H", 0.6667, 0.1667, 0.3327], ["H", 0.8333, 0.5, 0.3327], ["H", 0.0, 0.8333, 0.3327], ["H", 1.0, 0.3333, 0.3327], ["Ga", 0.0077, 0.4998, 0.0018], ["Ga", 0.1693, 0.8406, 0.995], ["Ga", 0.9915, 0.9994, 0.9989], ["Ga", 0.1838, 0.3274, 0.9996], ["Ga", 0.3328, 0.6669, 0.0024], ["Ga", 0.3238, 0.1652, 0.9962], ["Ga", 0.4944, 0.5006, 0.9977], ["Ga", 0.6666, 0.8364, 0.0007], ["Ga", 0.4983, 0.0024, 0.0017], ["Ga", 0.6724, 0.3374, 0.001], ["Ga", 0.8316, 0.664, 0.0003], ["Ga", 0.8368, 0.1712, 0.0037], ["N", 0.1694, 0.6738, 0.0131], ["N", 0.3327, 0.0029, 0.0141], ["N", 0.1578, 0.1542, 0.0139], ["N", 0.3349, 0.5005, 0.0141], ["N", 0.5004, 0.8346, 0.0135], ["N", 0.5023, 0.3356, 0.011], ["N", 0.664, 0.6665, 0.0122], ["N", 0.8307, 0.9995, 0.015], ["N", 0.6676, 0.1698, 0.0139], ["N", 0.8405, 0.5027, 0.0141], ["N", 0.999, 0.8344, 0.0103], ["N", 0.0122, 0.3335, 0.0131], ["Ga", 0.1673, 0.6693, 0.0536], ["Ga", 0.3322, 0.0003, 0.0536], ["Ga", 0.1658, 0.1645, 0.0539], ["Ga", 0.3337, 0.4995, 0.0543], ["Ga", 0.5005, 0.8338, 0.0542], ["Ga", 0.4992, 0.3329, 0.0527], ["Ga", 0.6657, 0.6661, 0.0534], ["Ga", 0.8338, 0.9993, 0.0547], ["Ga", 0.666, 0.167, 0.0545], ["Ga", 0.8343, 0.5005, 0.0544], ["Ga", 0.0015, 0.8343, 0.0526], ["Ga", 0.0029, 0.3339, 0.054], ["N", 0.0, 0.5, 0.0673], ["N", 0.1667, 0.8333, 0.0673], ["N", 0.0, 0.0, 0.0673], ["N", 0.1667, 0.3333, 0.0673], ["N", 0.3333, 0.6667, 0.0673], ["N", 0.3333, 0.1667, 0.0673], ["N", 0.5, 0.5, 0.0673], ["N", 0.6667, 0.8333, 0.0673], ["N", 0.5, 0.0, 0.0673], ["N", 0.6667, 0.3333, 0.0673], ["N", 0.8333, 0.6667, 0.0673], ["N", 0.8333, 0.1667, 0.0673], ["Ga", 0.0, 0.5, 0.108], ["Ga", 0.1667, 0.8333, 0.108], ["Ga", 0.0, 0.0, 0.108], ["Ga", 0.1667, 0.3333, 0.108], ["Ga", 0.3333, 0.6667, 0.108], ["Ga", 0.3333, 0.1667, 0.108], ["Ga", 0.5, 0.5, 0.108], ["Ga", 0.6667, 0.8333, 0.108], ["Ga", 0.5, 0.0, 0.108], ["Ga", 0.6667, 0.3333, 0.108], ["Ga", 0.8333, 0.6667, 0.108], ["Ga", 0.8333, 0.1667, 0.108], ["N", 0.1667, 0.6667, 0.1213], ["N", 0.3333, 1.0, 0.1213], ["N", 0.1667, 0.1667, 0.1213], ["N", 0.3333, 0.5, 0.1213], ["N", 0.5, 0.8333, 0.1213], ["N", 0.5, 0.3333, 0.1213], ["N", 0.6667, 0.6667, 0.1213], ["N", 0.8333, 1.0, 0.1213], ["N", 0.6667, 0.1667, 0.1213], ["N", 0.8333, 0.5, 0.1213], ["N", 0.0, 0.8333, 0.1213], ["N", 1.0, 0.3333, 0.1213], ["Ga", 0.1667, 0.6667, 0.1619], ["Ga", 0.3333, 1.0, 0.1619], ["Ga", 0.1667, 0.1667, 0.1619], ["Ga", 0.3333, 0.5, 0.1619], ["Ga", 0.5, 0.8333, 0.1619], ["Ga", 0.5, 0.3333, 0.1619], ["Ga", 0.6667, 0.6667, 0.1619], ["Ga", 0.8333, 1.0, 0.1619], ["Ga", 0.6667, 0.1667, 0.1619], ["Ga", 0.8333, 0.5, 0.1619], ["Ga", 0.0, 0.8333, 0.1619], ["Ga", 1.0, 0.3333, 0.1619], ["N", 0.0, 0.5, 0.1752], ["N", 0.1667, 0.8333, 0.1752], ["N", 0.0, 0.0, 0.1752], ["N", 0.1667, 0.3333, 0.1752], ["N", 0.3333, 0.6667, 0.1752], ["N", 0.3333, 0.1667, 0.1752], ["N", 0.5, 0.5, 0.1752], ["N", 0.6667, 0.8333, 0.1752], ["N", 0.5, 0.0, 0.1752], ["N", 0.6667, 0.3333, 0.1752], ["N", 0.8333, 0.6667, 0.1752], ["N", 0.8333, 0.1667, 0.1752], ["Ga", 0.0, 0.5, 0.2159], ["Ga", 0.1667, 0.8333, 0.2159], ["Ga", 0.0, 0.0, 0.2159], ["Ga", 0.1667, 0.3333, 0.2159], ["Ga", 0.3333, 0.6667, 0.2159], ["Ga", 0.3333, 0.1667, 0.2159], ["Ga", 0.5, 0.5, 0.2159], ["Ga", 0.6667, 0.8333, 0.2159], ["Ga", 0.5, 0.0, 0.2159], ["Ga", 0.6667, 0.3333, 0.2159], ["Ga", 0.8333, 0.6667, 0.2159], ["Ga", 0.8333, 0.1667, 0.2159], ["N", 0.1667, 0.6667, 0.2292], ["N", 0.3333, 1.0, 0.2292], ["N", 0.1667, 0.1667, 0.2292], ["N", 0.3333, 0.5, 0.2292], ["N", 0.5, 0.8333, 0.2292], ["N", 0.5, 0.3333, 0.2292], ["N", 0.6667, 0.6667, 0.2292], ["N", 0.8333, 1.0, 0.2292], ["N", 0.6667, 0.1667, 0.2292], ["N", 0.8333, 0.5, 0.2292], ["N", 0.0, 0.8333, 0.2292], ["N", 1.0, 0.3333, 0.2292], ["H", 0.3333, 1.0, 0.2504], ["H", 0.1667, 0.1667, 0.2504], ["H", 0.3333, 0.5, 0.2504], ["H", 0.5, 0.8333, 0.2504], ["H", 0.6667, 0.6667, 0.2504], ["H", 0.6667, 0.1667, 0.2504], ["H", 0.8333, 0.5, 0.2504], ["H", 0.0, 0.8333, 0.2504], ["H", 1.0, 0.3333, 0.2504], ["Sc", 0.6884, 0.083, 0.7337], ["O", 0.6906, 0.8395, 0.7706], ["Sc", 0.369, 0.8103, 0.8968], ["O", 0.5043, 0.4704, 0.7551], ["O", 0.8675, 0.1689, 0.6212], ["O", 0.3913, 0.85, 0.6612], ["Sc", 0.5745, 0.5841, 0.7923], ["Sc", 0.4711, 0.0888, 0.7859], ["O", 0.4962, 0.0143, 0.621], ["O", 0.9525, 0.0224, 0.96], ["O", 0.7881, 0.6829, 0.7948], ["O", 0.1675, 0.0173, 0.6565], ["O", 0.7759, 0.8279, 0.6778], ["O", 0.0149, 0.5122, 0.8717], ["O", 0.4898, 0.0172, 0.7211], ["P", 0.8385, 0.1837, 0.9029], ["O", 0.2131, 0.3265, 0.8686], ["O", 0.5263, 0.2162, 0.8189], ["Sc", 0.7824, 0.9684, 0.6479], ["O", 0.6281, 0.3735, 0.8606], ["O", 0.4564, 0.1919, 0.9448], ["P", 0.3088, 0.6881, 0.6532], ["O", 0.949, 0.9221, 0.7732], ["O", 0.0465, 0.7724, 0.7863], ["O", 0.794, 0.043, 0.9213], ["O", 0.7215, 0.3753, 0.9633], ["O", 0.2346, 0.6395, 0.7641], ["P", 0.4476, 0.3813, 0.6399], ["Sc", 0.569, 0.8805, 0.7999], ["Sc", 0.4052, 0.4988, 0.6954], ["O", 0.4013, 0.9067, 0.8067], ["P", 0.7012, 0.796, 0.7062], ["O", 0.3206, 0.2372, 0.9023], ["O", 0.9952, 0.3495, 0.6604], ["O", 0.7145, 0.3423, 0.617], ["Sc", 0.2177, 0.7575, 0.7938], ["O", 0.4465, 0.486, 0.619], ["O", 0.7627, 0.2621, 0.906], ["Sc", 0.1642, 0.4423, 0.8938], ["O", 0.4615, 0.7233, 0.9218], ["O", 0.7895, 0.4507, 0.7586], ["O", 0.3073, 0.9264, 0.7593], ["P", 0.4735, 0.3376, 0.7403], ["Sc", 0.7731, 0.6179, 0.6738], ["O", 0.1646, 0.635, 0.6653], ["O", 0.9649, 0.7718, 0.6599], ["O", 0.818, 0.8251, 0.729], ["O", 0.3093, 0.68, 0.6215], ["O", 0.8759, 0.6713, 0.8744], ["O", 0.1307, 0.3152, 0.622], ["O", 0.5033, 0.5638, 0.9574], ["O", 0.8413, 0.5387, 0.7073], ["O", 0.283, 0.7733, 0.7188], ["P", 0.1472, 0.6443, 0.8598], ["O", 0.0229, 0.4764, 0.9636], ["O", 0.3845, 0.6192, 0.6663], ["O", 0.6329, 0.8794, 0.7128], ["O", 0.2474, 0.0007, 0.965], ["Sc", 0.9917, 0.4885, 0.6852], ["O", 0.1414, 0.843, 0.621], ["O", 0.3086, 0.4668, 0.9252], ["P", 0.2341, 0.6239, 0.7331], ["O", 0.6027, 0.3627, 0.7209], ["Sc", 0.806, 0.4829, 0.8839], ["Sc", 0.3159, 0.1344, 0.6825], ["O", 0.9771, 0.509, 0.6163], ["O", 0.8405, 0.4854, 0.6583], ["O", 0.3036, 0.3012, 0.9716], ["P", 0.5163, 0.3198, 0.8382], ["O", 0.271, 0.6215, 0.8702], ["O", 0.0939, 0.7305, 0.9597], ["O", 0.2544, 0.9827, 0.7112], ["O", 0.0911, 0.5248, 0.7212], ["O", 0.6706, 0.844, 0.6201], ["O", 0.1544, 0.6101, 0.9207], ["O", 0.823, 0.1556, 0.9655], ["O", 0.9853, 0.1234, 0.6585], ["O", 0.4119, 0.2463, 0.6234], ["O", 0.9051, 0.5471, 0.9287], ["O", 0.5584, 0.9073, 0.8768], ["O", 0.8056, 0.114, 0.8731], ["P", 0.6997, 0.955, 0.8632], ["O", 0.3481, 0.9544, 0.9197], ["P", 0.765, 0.4153, 0.7291], ["O", 0.1908, 0.7868, 0.8728], ["O", 0.6466, 0.0298, 0.662], ["P", 0.0584, 0.5985, 0.944], ["P", 0.8286, 0.9192, 0.7559], ["O", 0.3664, 0.3061, 0.7161], ["P", 0.4011, 0.6039, 0.9423], ["O", 0.9716, 0.8796, 0.8237], ["P", 0.0609, 0.8895, 0.6405], ["P", 0.2488, 0.2117, 0.8741], ["P", 0.5055, 0.0051, 0.6525], ["P", 0.3807, 0.0325, 0.9471], ["O", 0.4727, 0.9882, 0.9637], ["O", 0.4346, 0.2144, 0.7588], ["O", 0.971, 0.9325, 0.6216], ["O", 0.6141, 0.634, 0.7038], ["Sc", 0.9508, 0.8646, 0.8648], ["O", 0.3624, 0.2273, 0.8516], ["O", 0.7733, 0.8745, 0.8709], ["O", 0.4636, 0.1011, 0.6667], ["O", 0.6582, 0.4677, 0.9213], ["O", 0.788, 0.2954, 0.7181], ["O", 0.3193, 0.6319, 0.9646], ["O", 0.138, 0.6439, 0.8284], ["P", 0.8354, 0.483, 0.6267], ["P", 0.9356, 0.803, 0.7962], ["O", 0.6225, 0.0607, 0.7717], ["O", 0.7891, 0.6305, 0.9622], ["P", 0.7602, 0.5023, 0.9452], ["O", 0.337, 0.3341, 0.6636], ["O", 0.5864, 0.4598, 0.6563], ["Sc", 0.4173, 0.3472, 0.9351], ["O", 0.8631, 0.0607, 0.7452], ["O", 0.4835, 0.6814, 0.8028], ["O", 0.6907, 0.8869, 0.9625], ["O", 0.3354, 0.5768, 0.7235], ["O", 0.6954, 0.9702, 0.832], ["P", 0.0018, 0.2447, 0.6411], ["O", 0.1257, 0.0647, 0.8714], ["P", 0.3358, 0.9315, 0.7284], ["O", 0.9946, 0.2701, 0.9067], ["O", 0.8074, 0.6028, 0.618], ["O", 0.5154, 0.437, 0.8219], ["P", 0.8171, 0.0251, 0.9533]]}, "structure_after_r2scan": {"lattice_angstrom": [[9.567, 5.524, 0.0], [-9.567, 5.524, 0.0], [0.0, 0.0, 48.112]], "sites_fractional": [["Ga", 0.0005, 0.5024, 0.5791], ["Ga", 0.1633, 0.8341, 0.5836], ["Ga", 0.9968, 0.9918, 0.5843], ["Ga", 0.1626, 0.3321, 0.5844], ["Ga", 0.3313, 0.6676, 0.5841], ["Ga", 0.3432, 0.1763, 0.5862], ["Ga", 0.496, 0.5008, 0.5823], ["Ga", 0.6658, 0.8335, 0.5838], ["Ga", 0.4992, 0.998, 0.5837], ["Ga", 0.6683, 0.3312, 0.5799], ["Ga", 0.8285, 0.6609, 0.5809], ["Ga", 0.836, 0.1672, 0.583], ["N", 0.1688, 0.6717, 0.5696], ["N", 0.3334, 0.0045, 0.5718], ["N", 0.1684, 0.1647, 0.5728], ["N", 0.3269, 0.4993, 0.5702], ["N", 0.4974, 0.832, 0.5702], ["N", 0.5026, 0.3365, 0.5693], ["N", 0.6633, 0.6656, 0.5698], ["N", 0.8364, 0.0005, 0.5701], ["N", 0.6668, 0.1616, 0.5698], ["N", 0.8321, 0.4986, 0.5666], ["N", 0.9961, 0.8288, 0.5691], ["N", 1.0, 0.3334, 0.5692], ["Ga", 0.168, 0.6684, 0.5291], ["Ga", 0.3335, 0.0013, 0.5302], ["Ga", 0.1672, 0.1662, 0.5306], ["Ga", 0.3317, 0.5001, 0.5295], ["Ga", 0.4996, 0.8331, 0.5297], ["Ga", 0.4998, 0.3336, 0.529], ["Ga", 0.6661, 0.6667, 0.5292], ["Ga", 0.834, 0.9998, 0.5296], ["Ga", 0.6668, 0.1652, 0.5291], ["Ga", 0.8331, 0.5002, 0.5274], ["Ga", 0.9997, 0.8329, 0.529], ["Ga", 0.0, 0.3326, 0.5289], ["N", 0.0, 0.5, 0.5159], ["N", 0.1667, 0.8333, 0.5159], ["N", 0.0, 0.0, 0.5159], ["N", 0.1667, 0.3333, 0.5159], ["N", 0.3333, 0.6667, 0.5159], ["N", 0.3333, 0.1667, 0.5159], ["N", 0.5, 0.5, 0.5159], ["N", 0.6667, 0.8333, 0.5159], ["N", 0.5, 0.0, 0.5159], ["N", 0.6667, 0.3333, 0.5159], ["N", 0.8333, 0.6667, 0.5159], ["N", 0.8333, 0.1667, 0.5159], ["Ga", 0.0, 0.5, 0.4752], ["Ga", 0.1667, 0.8333, 0.4752], ["Ga", 0.0, 0.0, 0.4752], ["Ga", 0.1667, 0.3333, 0.4752], ["Ga", 0.3333, 0.6667, 0.4752], ["Ga", 0.3333, 0.1667, 0.4752], ["Ga", 0.5, 0.5, 0.4752], ["Ga", 0.6667, 0.8333, 0.4752], ["Ga", 0.5, 0.0, 0.4752], ["Ga", 0.6667, 0.3333, 0.4752], ["Ga", 0.8333, 0.6667, 0.4752], ["Ga", 0.8333, 0.1667, 0.4752], ["N", 0.1667, 0.6667, 0.4619], ["N", 0.3333, 1.0, 0.4619], ["N", 0.1667, 0.1667, 0.4619], ["N", 0.3333, 0.5, 0.4619], ["N", 0.5, 0.8333, 0.4619], ["N", 0.5, 0.3333, 0.4619], ["N", 0.6667, 0.6667, 0.4619], ["N", 0.8333, 1.0, 0.4619], ["N", 0.6667, 0.1667, 0.4619], ["N", 0.8333, 0.5, 0.4619], ["N", 0.0, 0.8333, 0.4619], ["N", 1.0, 0.3333, 0.4619], ["Ga", 0.1667, 0.6667, 0.4212], ["Ga", 0.3333, 1.0, 0.4212], ["Ga", 0.1667, 0.1667, 0.4212], ["Ga", 0.3333, 0.5, 0.4212], ["Ga", 0.5, 0.8333, 0.4212], ["Ga", 0.5, 0.3333, 0.4212], ["Ga", 0.6667, 0.6667, 0.4212], ["Ga", 0.8333, 1.0, 0.4212], ["Ga", 0.6667, 0.1667, 0.4212], ["Ga", 0.8333, 0.5, 0.4212], ["Ga", 0.0, 0.8333, 0.4212], ["Ga", 1.0, 0.3333, 0.4212], ["N", 0.0, 0.5, 0.4079], ["N", 0.1667, 0.8333, 0.4079], ["N", 0.0, 0.0, 0.4079], ["N", 0.1667, 0.3333, 0.4079], ["N", 0.3333, 0.6667, 0.4079], ["N", 0.3333, 0.1667, 0.4079], ["N", 0.5, 0.5, 0.4079], ["N", 0.6667, 0.8333, 0.4079], ["N", 0.5, 0.0, 0.4079], ["N", 0.6667, 0.3333, 0.4079], ["N", 0.8333, 0.6667, 0.4079], ["N", 0.8333, 0.1667, 0.4079], ["Ga", 0.0, 0.5, 0.3672], ["Ga", 0.1667, 0.8333, 0.3672], ["Ga", 0.0, 0.0, 0.3672], ["Ga", 0.1667, 0.3333, 0.3672], ["Ga", 0.3333, 0.6667, 0.3672], ["Ga", 0.3333, 0.1667, 0.3672], ["Ga", 0.5, 0.5, 0.3672], ["Ga", 0.6667, 0.8333, 0.3672], ["Ga", 0.5, 0.0, 0.3672], ["Ga", 0.6667, 0.3333, 0.3672], ["Ga", 0.8333, 0.6667, 0.3672], ["Ga", 0.8333, 0.1667, 0.3672], ["N", 0.1667, 0.6667, 0.3539], ["N", 0.3333, 1.0, 0.3539], ["N", 0.1667, 0.1667, 0.3539], ["N", 0.3333, 0.5, 0.3539], ["N", 0.5, 0.8333, 0.3539], ["N", 0.5, 0.3333, 0.3539], ["N", 0.6667, 0.6667, 0.3539], ["N", 0.8333, 1.0, 0.3539], ["N", 0.6667, 0.1667, 0.3539], ["N", 0.8333, 0.5, 0.3539], ["N", 0.0, 0.8333, 0.3539], ["N", 1.0, 0.3333, 0.3539], ["H", 0.3333, 1.0, 0.3327], ["H", 0.1667, 0.1667, 0.3327], ["H", 0.3333, 0.5, 0.3327], ["H", 0.5, 0.8333, 0.3327], ["H", 0.6667, 0.6667, 0.3327], ["H", 0.6667, 0.1667, 0.3327], ["H", 0.8333, 0.5, 0.3327], ["H", 0.0, 0.8333, 0.3327], ["H", 1.0, 0.3333, 0.3327], ["Ga", 0.0077, 0.5005, 0.0018], ["Ga", 0.1685, 0.8411, 0.9952], ["Ga", 0.9918, 0.0005, 0.9989], ["Ga", 0.1837, 0.329, 0.9995], ["Ga", 0.3326, 0.6666, 0.0024], ["Ga", 0.3237, 0.1659, 0.9961], ["Ga", 0.4929, 0.4998, 0.9975], ["Ga", 0.6668, 0.8367, 0.0007], ["Ga", 0.4973, 0.0019, 0.0018], ["Ga", 0.6722, 0.3377, 0.001], ["Ga", 0.8311, 0.6639, 0.0003], ["Ga", 0.8365, 0.1715, 0.0038], ["N", 0.1696, 0.6743, 0.0131], ["N", 0.3325, 0.0032, 0.0142], ["N", 0.158, 0.1554, 0.0139], ["N", 0.335, 0.5008, 0.0145], ["N", 0.5005, 0.8346, 0.0134], ["N", 0.5026, 0.3359, 0.0113], ["N", 0.664, 0.6667, 0.0123], ["N", 0.831, 0.0002, 0.0151], ["N", 0.6671, 0.1698, 0.0139], ["N", 0.8405, 0.503, 0.0142], ["N", 0.9984, 0.8348, 0.0104], ["N", 0.0117, 0.3341, 0.0131], ["Ga", 0.1674, 0.6694, 0.0536], ["Ga", 0.3322, 0.0004, 0.0536], ["Ga", 0.1658, 0.1647, 0.0539], ["Ga", 0.3338, 0.4995, 0.0544], ["Ga", 0.5004, 0.8338, 0.0541], ["Ga", 0.4992, 0.3331, 0.0527], ["Ga", 0.6655, 0.6661, 0.0533], ["Ga", 0.8337, 0.9994, 0.0547], ["Ga", 0.6657, 0.167, 0.0544], ["Ga", 0.8343, 0.5006, 0.0543], ["Ga", 0.0013, 0.8344, 0.0525], ["Ga", 0.0031, 0.3339, 0.054], ["N", 0.0, 0.5, 0.0673], ["N", 0.1667, 0.8333, 0.0673], ["N", 0.0, 0.0, 0.0673], ["N", 0.1667, 0.3333, 0.0673], ["N", 0.3333, 0.6667, 0.0673], ["N", 0.3333, 0.1667, 0.0673], ["N", 0.5, 0.5, 0.0673], ["N", 0.6667, 0.8333, 0.0673], ["N", 0.5, 0.0, 0.0673], ["N", 0.6667, 0.3333, 0.0673], ["N", 0.8333, 0.6667, 0.0673], ["N", 0.8333, 0.1667, 0.0673], ["Ga", 0.0, 0.5, 0.108], ["Ga", 0.1667, 0.8333, 0.108], ["Ga", 0.0, 0.0, 0.108], ["Ga", 0.1667, 0.3333, 0.108], ["Ga", 0.3333, 0.6667, 0.108], ["Ga", 0.3333, 0.1667, 0.108], ["Ga", 0.5, 0.5, 0.108], ["Ga", 0.6667, 0.8333, 0.108], ["Ga", 0.5, 0.0, 0.108], ["Ga", 0.6667, 0.3333, 0.108], ["Ga", 0.8333, 0.6667, 0.108], ["Ga", 0.8333, 0.1667, 0.108], ["N", 0.1667, 0.6667, 0.1213], ["N", 0.3333, 1.0, 0.1213], ["N", 0.1667, 0.1667, 0.1213], ["N", 0.3333, 0.5, 0.1213], ["N", 0.5, 0.8333, 0.1213], ["N", 0.5, 0.3333, 0.1213], ["N", 0.6667, 0.6667, 0.1213], ["N", 0.8333, 1.0, 0.1213], ["N", 0.6667, 0.1667, 0.1213], ["N", 0.8333, 0.5, 0.1213], ["N", 0.0, 0.8333, 0.1213], ["N", 1.0, 0.3333, 0.1213], ["Ga", 0.1667, 0.6667, 0.1619], ["Ga", 0.3333, 1.0, 0.1619], ["Ga", 0.1667, 0.1667, 0.1619], ["Ga", 0.3333, 0.5, 0.1619], ["Ga", 0.5, 0.8333, 0.1619], ["Ga", 0.5, 0.3333, 0.1619], ["Ga", 0.6667, 0.6667, 0.1619], ["Ga", 0.8333, 1.0, 0.1619], ["Ga", 0.6667, 0.1667, 0.1619], ["Ga", 0.8333, 0.5, 0.1619], ["Ga", 0.0, 0.8333, 0.1619], ["Ga", 1.0, 0.3333, 0.1619], ["N", 0.0, 0.5, 0.1752], ["N", 0.1667, 0.8333, 0.1752], ["N", 0.0, 0.0, 0.1752], ["N", 0.1667, 0.3333, 0.1752], ["N", 0.3333, 0.6667, 0.1752], ["N", 0.3333, 0.1667, 0.1752], ["N", 0.5, 0.5, 0.1752], ["N", 0.6667, 0.8333, 0.1752], ["N", 0.5, 0.0, 0.1752], ["N", 0.6667, 0.3333, 0.1752], ["N", 0.8333, 0.6667, 0.1752], ["N", 0.8333, 0.1667, 0.1752], ["Ga", 0.0, 0.5, 0.2159], ["Ga", 0.1667, 0.8333, 0.2159], ["Ga", 0.0, 0.0, 0.2159], ["Ga", 0.1667, 0.3333, 0.2159], ["Ga", 0.3333, 0.6667, 0.2159], ["Ga", 0.3333, 0.1667, 0.2159], ["Ga", 0.5, 0.5, 0.2159], ["Ga", 0.6667, 0.8333, 0.2159], ["Ga", 0.5, 0.0, 0.2159], ["Ga", 0.6667, 0.3333, 0.2159], ["Ga", 0.8333, 0.6667, 0.2159], ["Ga", 0.8333, 0.1667, 0.2159], ["N", 0.1667, 0.6667, 0.2292], ["N", 0.3333, 1.0, 0.2292], ["N", 0.1667, 0.1667, 0.2292], ["N", 0.3333, 0.5, 0.2292], ["N", 0.5, 0.8333, 0.2292], ["N", 0.5, 0.3333, 0.2292], ["N", 0.6667, 0.6667, 0.2292], ["N", 0.8333, 1.0, 0.2292], ["N", 0.6667, 0.1667, 0.2292], ["N", 0.8333, 0.5, 0.2292], ["N", 0.0, 0.8333, 0.2292], ["N", 1.0, 0.3333, 0.2292], ["H", 0.3333, 1.0, 0.2504], ["H", 0.1667, 0.1667, 0.2504], ["H", 0.3333, 0.5, 0.2504], ["H", 0.5, 0.8333, 0.2504], ["H", 0.6667, 0.6667, 0.2504], ["H", 0.6667, 0.1667, 0.2504], ["H", 0.8333, 0.5, 0.2504], ["H", 0.0, 0.8333, 0.2504], ["H", 1.0, 0.3333, 0.2504], ["Sc", 0.6832, 0.078, 0.7351], ["O", 0.6792, 0.8248, 0.7715], ["Sc", 0.3665, 0.81, 0.8971], ["O", 0.4968, 0.4621, 0.7561], ["O", 0.8646, 0.1643, 0.6215], ["O", 0.3899, 0.846, 0.6619], ["Sc", 0.5663, 0.5771, 0.7935], ["Sc", 0.4624, 0.079, 0.7865], ["O", 0.4955, 0.0104, 0.6216], ["O", 0.9527, 0.0244, 0.9602], ["O", 0.7801, 0.6741, 0.7977], ["O", 0.1637, 0.0138, 0.6574], ["O", 0.7728, 0.8253, 0.6789], ["O", 0.0152, 0.5077, 0.8724], ["O", 0.4842, 0.0113, 0.7222], ["P", 0.8391, 0.183, 0.9027], ["O", 0.2126, 0.3206, 0.8692], ["O", 0.5214, 0.2082, 0.8193], ["Sc", 0.7814, 0.9651, 0.6484], ["O", 0.623, 0.3647, 0.8611], ["O", 0.4564, 0.1917, 0.9464], ["P", 0.3074, 0.6849, 0.6535], ["O", 0.9374, 0.9111, 0.7749], ["O", 0.0384, 0.765, 0.7883], ["O", 0.7935, 0.0435, 0.9215], ["O", 0.7219, 0.3757, 0.9635], ["O", 0.2301, 0.6313, 0.7643], ["P", 0.444, 0.3763, 0.6403], ["Sc", 0.5605, 0.8704, 0.8011], ["Sc", 0.4017, 0.492, 0.6955], ["O", 0.3929, 0.8978, 0.8074], ["P", 0.6959, 0.7908, 0.707], ["O", 0.3205, 0.2333, 0.903], ["O", 0.9873, 0.3468, 0.6603], ["O", 0.7122, 0.3412, 0.6173], ["Sc", 0.2103, 0.7493, 0.7939], ["O", 0.444, 0.4816, 0.6194], ["O", 0.7636, 0.2618, 0.906], ["Sc", 0.1651, 0.4398, 0.8934], ["O", 0.4588, 0.7256, 0.9227], ["O", 0.7867, 0.4532, 0.7591], ["O", 0.2981, 0.9161, 0.7597], ["P", 0.4693, 0.3318, 0.7408], ["Sc", 0.7683, 0.6141, 0.6747], ["O", 0.163, 0.6318, 0.6655], ["O", 0.9607, 0.7692, 0.6602], ["O", 0.8114, 0.8183, 0.73], ["O", 0.3082, 0.6778, 0.6218], ["O", 0.8723, 0.6647, 0.8756], ["O", 0.1274, 0.3144, 0.6226], ["O", 0.5047, 0.5664, 0.9575], ["O", 0.8386, 0.5349, 0.7076], ["O", 0.2808, 0.7656, 0.7192], ["P", 0.1453, 0.6408, 0.8602], ["O", 0.0222, 0.4763, 0.9638], ["O", 0.3821, 0.6149, 0.6666], ["O", 0.6259, 0.8719, 0.7139], ["O", 0.2445, 0.0006, 0.9654], ["Sc", 0.9887, 0.4883, 0.6854], ["O", 0.139, 0.8421, 0.6213], ["O", 0.3109, 0.4673, 0.9249], ["P", 0.2293, 0.6157, 0.7333], ["O", 0.6, 0.3622, 0.7214], ["Sc", 0.8037, 0.4753, 0.8836], ["Sc", 0.3125, 0.1279, 0.6837], ["O", 0.9745, 0.5089, 0.6166], ["O", 0.8371, 0.4848, 0.6585], ["O", 0.307, 0.3056, 0.972], ["P", 0.511, 0.311, 0.8387], ["O", 0.2711, 0.6211, 0.8707], ["O", 0.0934, 0.7297, 0.9599], ["O", 0.2485, 0.9731, 0.7114], ["O", 0.0854, 0.5186, 0.7214], ["O", 0.6682, 0.841, 0.6206], ["O", 0.155, 0.61, 0.9209], ["O", 0.822, 0.1559, 0.9657], ["O", 0.9831, 0.1238, 0.6594], ["O", 0.4097, 0.2423, 0.6236], ["O", 0.9047, 0.5456, 0.9287], ["O", 0.5578, 0.9066, 0.8779], ["O", 0.8043, 0.1115, 0.8732], ["P", 0.6979, 0.9503, 0.8642], ["O", 0.3448, 0.9553, 0.92], ["P", 0.761, 0.4129, 0.7298], ["O", 0.1859, 0.7822, 0.8734], ["O", 0.6448, 0.0256, 0.6627], ["P", 0.0581, 0.5979, 0.944], ["P", 0.8182, 0.9083, 0.7573], ["O", 0.3628, 0.2996, 0.7164], ["P", 0.4002, 0.6034, 0.9424], ["O", 0.9654, 0.8744, 0.8254], ["P", 0.0579, 0.8874, 0.641], ["P", 0.2469, 0.2052, 0.8749], ["P", 0.5037, 0.001, 0.6531], ["P", 0.3776, 0.0316, 0.9475], ["O", 0.466, 0.9827, 0.964], ["O", 0.4324, 0.2073, 0.7587], ["O", 0.969, 0.9323, 0.6221], ["O", 0.6102, 0.6287, 0.7043], ["Sc", 0.9473, 0.8583, 0.8665], ["O", 0.3583, 0.2164, 0.8524], ["O", 0.7717, 0.8718, 0.8731], ["O", 0.4605, 0.0961, 0.6673], ["O", 0.6569, 0.4663, 0.9216], ["O", 0.7816, 0.2907, 0.7198], ["O", 0.315, 0.6245, 0.965], ["O", 0.135, 0.6386, 0.8289], ["P", 0.8325, 0.4824, 0.6269], ["P", 0.9271, 0.795, 0.7981], ["O", 0.6138, 0.0497, 0.7727], ["O", 0.7896, 0.6297, 0.9623], ["P", 0.7607, 0.5019, 0.9452], ["O", 0.3322, 0.3282, 0.6636], ["O", 0.5812, 0.4547, 0.6571], ["Sc", 0.4193, 0.3479, 0.935], ["O", 0.8532, 0.051, 0.7475], ["O", 0.4753, 0.6728, 0.8051], ["O", 0.6913, 0.8877, 0.9627], ["O", 0.3286, 0.566, 0.7237], ["O", 0.6913, 0.9595, 0.833], ["P", 0.9978, 0.2428, 0.6416], ["O", 0.1226, 0.0586, 0.8731], ["P", 0.3301, 0.9227, 0.7288], ["O", 0.9949, 0.2688, 0.9069], ["O", 0.8035, 0.6013, 0.6181], ["O", 0.5081, 0.4281, 0.8229], ["P", 0.817, 0.0261, 0.9534]]}, "definitions": "The barrier for holes is the channel's valence edge less the insulator's, and that for electrons is the insulator's conduction edge less the channel's. By our own rule, the glass's valence edge passes over one filled level for every 20 anions, which in oxides usually puts it 0.2 to 0.7 eV under the highest, and with nitrogen can put it further. Its conduction edge passes over up to as many empty levels that are spread over fewer than ten atoms.", "run_times": ["r²SCAN and HSE06 on the channel's crystal (4 atoms): 11 s on 16 vCPUs (Intel Xeon).", "melt, quench and vibrations of the glass with PET-MAD, 6 runs (112 atoms): 1,567 to 2,233 s each on 4 vCPUs (AMD EPYC, Intel Xeon).", "r²SCAN relaxation of the glass in the DFT code, 6 runs (112 atoms): 344 to 1,344 s each on 16 vCPUs (Intel Xeon).", "levels of the glass in the DFT code, once with HSE06 and twice with dielectric-dependent PBE0, 6 runs (112 atoms): 433 to 582 s each on 16 vCPUs (Intel Xeon).", "melt and quench of the insulator on the channel with PET-MAD, 10 runs (295 atoms): 1,444 to 1,833 s each on 16 vCPUs (AMD EPYC).", "r²SCAN relaxation of the stack in the DFT code, 10 runs (385 atoms): 438 to 1,100 s each on 16 vCPUs (Intel Xeon)."]}